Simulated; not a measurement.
{"formula": "Cs2CrCl5·4H2O", "space_group": "C2/c", "property": "refractive index and optical absorption", "method": {"name": "r²SCAN+U by independent particles, moved to HSE06's gap, without excitons, local fields, phonons or spin–orbit coupling", "program": "dft", "known_error": "We have no test on magnets, and in our tests on 54 other crystals with direct gaps over 1.2 eV, it missed the refractive index measured below the gap by 3% on average."}, "notes": ["In a magnet one shift for all transitions is crude, and those within an ion's own shell, which colour many such crystals, are missing.", "The onsets share the error of HSE06's gap. In our tests on 44 magnetic insulators of 3d metals, HSE06 missed the measured gap, mostly an edge of absorption, by 0.7 eV on average, and was usually too wide.", "The remaining notes are on the crystal's structure and ground state.", "In our tests on five chlorides and bromides, the gap in r²SCAN with a U was up to 1.5 eV too narrow.", "r²SCAN+U can choose the wrong magnetic order, or give one to a crystal that really has none."], "caution": "The crystal's structure or ground state is in some doubt; see the notes after the results.", "structure": {"cell": {"a": 19.387, "b": 6.084, "c": 14.067, "beta": 118.74}, "sites": [["Cs", "8f", 0.2019, 0.4889, 0.3276], ["Cr", "4a", 0, 0, 0], ["O", "8f", 0.0643, 0.1521, 0.9423], ["O", "8f", 0.0304, 0.2891, 0.4647], ["H", "8f", 0.0138, 0.3264, 0.389], ["H", "8f", 0.0349, 0.233, 0.874], ["H", "8f", 0.0853, 0.3417, 0.5073], ["H", "8f", 0.1055, 0.2553, 0.9919], ["Cl", "4e", 0, 0.5116, 0.25], ["Cl", "8f", 0.1084, 0.0094, 0.6712], ["Cl", "8f", 0.1909, 0.4909, 0.0697]], "relaxed_in": "r²SCAN+U (U = 1 eV on Cr)", "starting_structure": "a calculated one from the Materials Project"}, "values": {"refractive_index_at_long_wavelengths": 1.59, "electronic_permittivity": 2.54, "refractive_index_at_589_nm": 1.61, "refractive_index_at_589_nm_by_polarisation": {"at 26° from a": 1.57, "along b": 1.59, "at 55° from c": 1.68}, "birefringence_at_long_wavelengths": 0.096, "birefringence_at_589_nm": 0.107, "abbe_number": 43, "onset_of_direct_absorption_at_1_per_μm_eV": 5.11, "onset_above_band_gap_eV": 0.44, "onset_of_direct_absorption_at_10_per_μm_eV": 6.04, "direct_absorption_at_589_nm_per_μm": 0, "efficiency_of_an_ideal_solar_cell_0.5_μm_thick_by_direct_absorption_percent": 0.0}, "ground_state": {"method": "r²SCAN+U", "program": "dft", "energy_above_hull_meV_per_atom": 0, "magnetic_order": "ferromagnetic", "kind_of_order_is_decided_in_this_method": false}, "notes_on_the_results": {"notes": ["Every transition is moved up by 1.23 eV, which makes the least direct gap 4.69 eV, as in HSE06. The band gap in HSE06 is 4.67 eV, and without phonons nothing is absorbed between the two.", "The transition across r²SCAN+U's least direct gap, at Γ, is forbidden or nearly so: its Kane energy 2|p|²/m is under 0.01 eV. The first transition at that point whose mean Kane energy is 1 eV or more lies 1.35 eV higher.", "Direct absorption that is under 1 per μm, but can still matter in a thick piece, begins at the least direct gap of 4.69 eV.", "Some polarisation reaches 1 per μm at 4.92 eV, and at 5.14 eV all of them do, a spread of 0.22 eV. The first polarisation lies at 58° from c and the last at 13° from a, 74° apart. In between, the strongest absorption falls back to 0.93 per μm, at 5.06 eV.", "Up to 12 eV, the mean ε₂, smoothed by 0.1 eV, has 6 peaks, of which the lowest in energy and the most prominent are 0.45 at 5.3 eV, 2.2 at 6.4 eV, 1.7 at 7.7 eV and 3.2 at 11.1 eV.", "The mean indices, the absorption, its onsets and the efficiency are from n and k averaged over the three principal polarisations, whose permittivities are the eigenvalues of the complex tensor. The electronic permittivity is the mean of those eigenvalues in the static limit, and so needn't be the mean index squared.", "The remaining notes are on the crystal's structure and ground state.", "The crystal's relaxation moved far from the starting structure.", "The magnetic order is undecided, since the lowest states are too close to rank with confidence.", "The gap depends on the order: in r²SCAN+U and on the same k-points, another state, with opposed spins and no net moment, has a gap that is 0.08 eV wider."]}, "run_times": {"this_property": ["HSE06 single point with band energies (40 atoms, 12 k-points, bands at 5 k-points, spin-polarised): 55 s on 32 vCPUs (AMD EPYC).", "r²SCAN+U single point with independent-particle optics (40 atoms, 60 k-points, 255 bands, k·p interpolation between the k-points, spin-polarised): 1.9 min on 16 vCPUs (AMD EPYC).", "r²SCAN+U single point with independent-particle optics (40 atoms, 60 k-points, 1 k-point for the optics, 79 empty bands, spin-polarised): 76 s on 16 vCPUs (AMD EPYC).", "Together these used 80 vCPU-minutes."]}}